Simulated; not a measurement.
{"formula": "GaNbF6", "space_group": "P312", "property": "piezoelectric response", "method": {"name": "r²SCAN, from the Berry phases and stresses of strained cells, the Born charges and the vibrations at Γ, at 0 K", "program": "dft", "known_error": "In our tests of r²SCAN on three crystals like wurtzite, d₃₃ was 2 to 20% from the measured one, and a soft crystal's coefficients, or those whose electrons' and atoms' parts largely cancel, can be much further off."}, "notes": ["The remaining notes are on the crystal's structure and ground state.", "The gap of a halide in r²SCAN is typically 25 to 35% too narrow, by our tests."], "values": {"largest_longitudinal_e_C_per_m2": null, "largest_longitudinal_d_pC_per_N": null, "largest_shear_d_pC_per_N": null, "size_of_hydrostatic_d_pC_per_N": null, "largest_longitudinal_g_mV_m_per_N": null, "largest_thickness_coupling_k2_percent": null, "largest_shear_thickness_coupling_k2_percent": null, "largest_clamped_film_e31f_C_per_m2": null, "largest_harvesting_figure_GPa": null, "e_C_per_m2": null, "d_pC_per_N": null}, "structure": {"cell": {"a": 5.3, "c": 5.81}, "sites": [["Ga", "1a", 0, 0, 0], ["Nb", "1d", "1/3", "2/3", 0.5], ["F", "6l", 0.0415, 0.3747, 0.3079]], "relaxed_in": "r²SCAN", "starting_structure": "a calculated one from the Alexandria database"}, "ground_state": {"method": "r²SCAN", "program": "dft", "energy_above_hull_meV_per_atom": 75, "magnetic_order": "none"}, "notes_on_the_results": {"notes": ["No reliable coefficients were found. A vibration at Γ is imaginary, at 55i cm⁻¹, so in r²SCAN the crystal would distort, unless zero-point motion or heat holds it. The response to a strain is given only at a minimum. That vibration's kinetic energy is 55% F and 44% Ga. Moving the atoms along the vibration at 55i cm⁻¹ would lower the space group to P3."]}, "run_times": {"this_property": ["r²SCAN DFPT Γ-point phonons, permittivity and Born charges with their ground state (8 atoms, 81 k-points, further k-points of its own for the field's response): 17 s on 16 vCPUs (Intel Xeon)."]}}